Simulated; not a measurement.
{"material": "amorphous SiO₂/largely crystalline HfO₂ with an oxide layer of U, at 3.6×10¹⁴ cations/cm²", "family": "thinner and thicker dipole layers between amorphous silica and largely crystalline hafnia", "design": {"dopant": "U", "codopant": null, "share": 50, "cations": 4}, "added_cations_1e14_per_cm2": {"U": 3.63}, "method": "Learned potentials made this structure. NEP89 quenched the two films, and PET-MAD relaxed them, and then, with every mass set to 25 u, melted the middle of the stack at 5000 K, held it at 3200 K for 4.5 ps, cooled it to 1400 K in 9 ps and then to 100 K, and relaxed it. r²SCAN at 500 eV (PAW, Γ point, dipole correction) then relaxed it for up to 12 steps, towards 0.12 eV/Å. Atoms tagged 0 stayed where the potentials put them, and those tagged 2 moved as one body. The undoped stacks' and crystalline oxides' values were calculated beforehand in the DFT code, with the same PAW files. A threshold shift is the vacuum step of a blank, which is the same stack with a layer of HfO₂, less this stack's. The blank's layer has as many cations as this one. What HSE06 adds to the blank is taken from a blank with eight. No cell was tested for whether bonds still join the silica to the hafnia.", "check_against_measurements": "At this dose the method failed its check. With La, Al and Y, mean shifts from the blank were 0.165 V off, where predicting no shift gives 0.166, though the three came out in the measured order. From the stack with no layer, which wasn't the check's zero, they were 0.05 V off. The measured values were interpolated or scaled from other doses, and the other elements and quantities are unchecked at this one. No measured shift was compared for U.", "limits": "There is no silicon channel, gate metal or fixed charge, and the layer was put at the interface by hand. The potentials have no explicit long-range electrostatics. PET-MAD's energies favour large dipoles more than r²SCAN's do, so it probably exaggerates differences between layers. The slab's free faces can set its gap. The melt's height is fixed by an assumed volume for each oxide, which the added thickness mostly repeats.", "note": "This is one small glass. Its step scatters from glass to glass by 0.6 to 1.2 V, depending on the layer, so only the mean of many is a prediction. A state's shares are as the DFT code divides it among the atoms, and another division would give other shares.", "zero_of_the_shifts": "The blank only adds HfO₂ to HfO₂, which should shift nothing, yet its vacuum step lies 0.21 ± 0.05 V from that of the stack with no layer, for an unknown cause. So the zero of these shifts is unsure by about that much, and those from the blank were mostly more negative than the measured ones.", "threshold_shift_of_all_cells_V": {"mean": -0.295, "standard_error": 0.068, "cells": 122, "mean_from_the_stack_with_no_layer": -0.094}, "r2SCAN": {"vacuum_step_hafnia_less_silica_eV": -0.392, "slab_gap_eV": 1.004, "highest_filled_state_shares": {"O": 0.95, "Si": 0.0, "Hf": 0.05, "U": 0.0}, "lowest_empty_state_shares": {"O": 0.1, "Si": 0.0, "Hf": 0.0, "U": 0.89}, "threshold_shift_V": -1.446, "largest_force_left_eV_per_angstrom": 1.09, "dopants": {"U": {"effective_coordination_number": 4.72, "oxygen_bond_angstrom": 2.039, "share_of_its_oxygens_on_Si": 0.5, "share_of_its_oxygens_on_Hf": 0.35}}, "Si_O_Si_bridges": 41, "oxygens_on_one_Si": 14, "O_O_bonds": 0}, "structure_from_the_learned_potentials": {"cell_angstrom": [10.5, 10.5, 28.0], "elements": "O Si Si O O Si Si O O Si O O O O O O Si Si O O O O O Si O O O O O Si O O Si Si Si O O O O O Si O Si O O Si O Si O O O O O O Si Si Si O Si O Si O O O O O Si Si Si O O O O O O O Hf O O Hf Hf O Hf O Hf O O Hf O O O Hf O O Hf O Hf O O Hf O O O O Hf O O O Hf Hf O O O Hf O Hf O Hf O O O Hf O Hf O Hf O O O Hf O O Hf O O Hf O Hf O O O Hf O O O U O O U O O O O O U O O O O U", "tags": "0111011010010010000011001111000001011000110100110100011000110100110110001221211212112121121222211112112222122112222121112112211212111221221121221111111111111111", "positions_angstrom": [[3.617, 1.126, 7.187], [9.689, 0.37, 11.667], [5.756, 10.471, 10.227], [6.935, 0.415, 9.192], [2.63, 7.328, 5.36], [6.933, 4.053, 11.08], [3.324, 1.207, 11.194], [6.095, 4.151, 5.597], [8.338, 6.744, 13.044], [1.507, 3.139, 5.983], [9.418, 0.23, 5.814], [1.978, 8.317, 9.781], [2.141, 4.634, 5.744], [0.182, 6.115, 5.806], [6.397, 3.018, 9.925], [10.441, 2.784, 5.65], [6.279, 2.517, 5.787], [1.749, 6.162, 6.136], [7.219, 9.412, 6.666], [8.988, 1.961, 7.737], [0.097, 9.88, 10.761], [2.519, 2.415, 15.138], [2.459, 2.173, 5.086], [8.832, 9.543, 6.766], [3.062, 2.148, 12.483], [4.425, 9.542, 9.834], [8.306, 7.53, 10.426], [1.177, 8.059, 12.157], [9.32, 8.074, 6.37], [2.61, 7.685, 8.456], [4.846, 8.746, 6.127], [6.202, 2.205, 7.386], [6.778, 5.261, 6.588], [8.065, 10.146, 14.178], [9.443, 6.507, 6.742], [9.001, 1.2, 10.42], [4.953, 1.114, 11.045], [1.699, 2.822, 7.578], [9.465, 6.393, 8.373], [7.808, 2.2, 5.336], [1.142, 6.412, 11.864], [5.173, 7.361, 11.119], [3.26, 8.761, 5.903], [10.464, 6.023, 10.843], [5.09, 1.649, 5.071], [9.194, 1.832, 6.112], [2.791, 1.729, 9.734], [1.508, 9.208, 11.04], [9.324, 9.931, 8.265], [8.116, 4.951, 10.386], [3.969, 6.852, 8.769], [2.619, 8.9, 7.381], [6.53, 4.688, 8.087], [9.344, 10.011, 15.086], [3.523, 2.791, 13.921], [3.077, 2.262, 8.214], [6.088, 8.315, 7.033], [6.265, 6.781, 6.543], [9.095, 6.185, 9.959], [10.466, 1.17, 12.78], [3.602, 1.123, 5.556], [10.018, 2.732, 14.885], [8.343, 5.433, 6.243], [1.749, 6.509, 7.744], [6.483, 9.516, 11.357], [1.338, 5.985, 13.402], [5.746, 3.326, 8.464], [8.556, 0.791, 8.9], [4.832, 7.946, 9.67], [5.972, 8.356, 8.666], [3.092, 10.142, 5.053], [4.138, 3.494, 8.314], [4.099, 6.767, 18.764], [0.417, 7.863, 20.923], [0.466, 9.614, 22.878], [6.773, 1.14, 17.078], [1.832, 9.612, 21.403], [5.69, 6.647, 13.645], [9.604, 1.398, 17.001], [7.081, 2.606, 21.422], [0.311, 8.041, 18.739], [5.669, 0.861, 20.933], [8.08, 2.557, 17.658], [0.106, 7.494, 15.218], [9.672, 4.357, 22.514], [1.425, 10.063, 14.749], [8.524, 9.61, 22.943], [0.242, 4.174, 18.866], [1.522, 0.849, 17.116], [8.192, 4.356, 21.135], [4.481, 9.484, 18.684], [7.081, 6.107, 21.421], [3.267, 9.611, 22.938], [8.526, 6.11, 22.943], [1.832, 2.612, 21.401], [6.865, 9.578, 19.317], [5.706, 7.877, 18.876], [7.356, 3.946, 16.098], [6.865, 2.427, 19.281], [7.084, 9.608, 21.417], [1.695, 9.697, 19.249], [7.042, 6.278, 19.166], [5.711, 2.606, 22.894], [5.665, 4.355, 20.935], [1.83, 6.113, 21.403], [2.947, 7.863, 21.119], [1.792, 8.04, 17.226], [8.195, 7.858, 21.13], [9.671, 7.859, 22.513], [5.102, 7.874, 15.301], [1.33, 6.072, 19.195], [5.666, 7.852, 20.935], [8.525, 2.606, 22.947], [9.673, 0.859, 22.512], [5.711, 6.104, 22.894], [2.93, 9.879, 17.554], [0.415, 4.361, 20.922], [5.786, 0.745, 18.722], [7.38, 3.504, 12.526], [9.678, 9.631, 18.78], [0.468, 2.612, 22.879], [2.735, 2.751, 17.272], [9.572, 2.477, 19.222], [4.414, 4.36, 22.516], [5.71, 9.608, 22.884], [6.936, 2.938, 14.394], [5.051, 2.49, 14.315], [2.949, 0.86, 21.117], [8.97, 4.476, 17.984], [4.414, 7.859, 22.516], [5.526, 4.841, 11.425], [3.969, 1.274, 17.874], [0.143, 0.826, 18.738], [2.945, 4.364, 21.119], [0.467, 6.11, 22.88], [2.847, 5.913, 17.589], [0.42, 0.866, 20.921], [4.415, 0.859, 22.514], [3.52, 6.619, 15.766], [1.668, 2.631, 19.147], [8.198, 0.858, 21.127], [7.864, 5.99, 17.419], [3.268, 2.611, 22.93], [3.268, 6.113, 22.935], [3.972, 9.319, 15.897], [4.164, 5.942, 12.489], [1.351, 4.362, 17.194], [3.56, 4.414, 13.643], [7.315, 7.948, 12.219], [3.934, 4.252, 17.447], [7.525, 1.133, 14.205], [6.284, 7.369, 16.818], [8.654, 9.872, 12.573], [9.388, 7.094, 17.698], [1.754, 7.78, 14.669], [2.564, 5.931, 11.178], [2.569, 10.302, 11.541], [3.402, 7.917, 13.613], [6.881, 8.998, 14.239], [0.323, 1.126, 15.018]]}, "structure_after_r2SCAN": {"cell_angstrom": [10.5, 10.5, 28.0], "elements": "O Si Si O O Si Si O O Si O O O O O O Si Si O O O O O Si O O O O O Si O O Si Si Si O O O O O Si O Si O O Si O Si O O O O O O Si Si Si O Si O Si O O O O O Si Si Si O O O O O O O Hf O O Hf Hf O Hf O Hf O O Hf O O O Hf O O Hf O Hf O O Hf O O O O Hf O O O Hf Hf O O O Hf O Hf O Hf O O O Hf O Hf O Hf O O O Hf O O Hf O O Hf O Hf O O O Hf O O O U O O U O O O O O U O O O O U", "tags": "0111011010010010000011001111000001011000110100110100011000110100110110001221211212112121121222211112112222122112222121112112211212111221221121221111111111111111", "positions_angstrom": [[3.617, 1.126, 7.187], [9.727, 0.515, 11.516], [5.787, 10.383, 10.201], [6.925, 0.371, 9.138], [2.63, 7.328, 5.36], [6.89, 4.108, 11.162], [3.396, 1.193, 11.123], [6.095, 4.151, 5.597], [8.603, 6.816, 12.929], [1.507, 3.139, 5.983], [9.418, 0.23, 5.814], [1.938, 8.352, 9.733], [2.141, 4.634, 5.744], [0.182, 6.115, 5.806], [6.408, 3.099, 9.946], [10.441, 2.784, 5.65], [6.279, 2.517, 5.787], [1.749, 6.162, 6.136], [7.219, 9.412, 6.666], [8.988, 1.961, 7.737], [0.261, 10.17, 10.616], [2.552, 2.506, 14.894], [2.459, 2.173, 5.086], [8.832, 9.543, 6.766], [3.221, 2.202, 12.355], [4.436, 9.415, 9.939], [8.532, 7.669, 10.376], [1.075, 8.182, 12.058], [9.32, 8.074, 6.37], [2.61, 7.685, 8.456], [4.846, 8.746, 6.127], [6.202, 2.205, 7.386], [6.778, 5.261, 6.588], [8.06, 10.369, 13.833], [9.443, 6.507, 6.742], [8.942, 1.302, 10.335], [5.002, 1.095, 10.903], [1.699, 2.822, 7.578], [9.465, 6.393, 8.373], [7.808, 2.2, 5.336], [1.188, 6.52, 11.84], [5.493, 7.173, 10.988], [3.26, 8.761, 5.903], [10.512, 5.973, 10.86], [5.09, 1.649, 5.071], [9.194, 1.832, 6.112], [2.777, 1.693, 9.7], [1.545, 9.3, 10.965], [9.324, 9.931, 8.265], [7.991, 5.16, 10.481], [3.969, 6.852, 8.769], [2.619, 8.9, 7.381], [6.53, 4.688, 8.087], [9.276, 10.399, 14.844], [3.627, 2.896, 13.754], [3.077, 2.262, 8.214], [6.088, 8.315, 7.033], [6.265, 6.781, 6.543], [9.152, 6.212, 9.972], [10.366, 1.483, 12.624], [3.602, 1.123, 5.556], [9.451, 2.732, 14.867], [8.343, 5.433, 6.243], [1.749, 6.509, 7.744], [6.543, 9.499, 11.349], [1.444, 6.212, 13.413], [5.746, 3.326, 8.464], [8.523, 0.788, 8.856], [4.891, 7.854, 9.685], [5.972, 8.356, 8.666], [3.092, 10.142, 5.053], [4.138, 3.494, 8.314], [4.504, 7.152, 18.184], [0.993, 7.988, 20.468], [1.042, 9.739, 22.423], [7.188, 1.643, 16.362], [2.408, 9.737, 20.948], [5.971, 6.829, 13.576], [10.069, 1.369, 16.745], [7.657, 2.73, 20.966], [0.745, 8.112, 18.329], [6.245, 0.985, 20.478], [8.68, 2.821, 17.215], [0.223, 7.985, 14.863], [10.248, 4.482, 22.058], [1.388, 10.305, 14.281], [9.1, 9.735, 22.488], [0.796, 4.339, 18.446], [2.013, 0.913, 16.733], [8.768, 4.48, 20.68], [5.425, 9.54, 17.255], [7.657, 6.232, 20.966], [3.843, 9.735, 22.482], [9.102, 6.235, 22.488], [2.408, 2.736, 20.945], [7.332, 9.751, 18.856], [6.272, 7.998, 18.389], [7.595, 4.337, 15.966], [7.455, 2.511, 18.771], [7.66, 9.732, 20.962], [2.35, 9.75, 18.796], [7.522, 6.378, 18.71], [6.287, 2.731, 22.439], [6.241, 4.48, 20.48], [2.406, 6.237, 20.948], [3.523, 7.988, 20.664], [2.094, 8.192, 16.716], [8.771, 7.982, 20.675], [10.247, 7.984, 22.058], [5.436, 8.093, 15.097], [1.889, 6.206, 18.73], [6.242, 7.976, 20.479], [9.101, 2.73, 22.492], [10.249, 0.984, 22.057], [6.287, 6.229, 22.439], [3.402, 9.999, 17.098], [0.991, 4.486, 20.466], [6.369, 0.915, 18.13], [7.413, 3.639, 12.603], [10.255, 9.772, 18.502], [1.044, 2.737, 22.424], [3.218, 2.842, 16.889], [10.138, 2.655, 18.774], [4.99, 4.485, 22.06], [6.286, 9.733, 22.429], [7.087, 2.92, 14.499], [5.092, 2.724, 14.378], [3.525, 0.985, 20.662], [9.623, 4.638, 17.426], [4.99, 7.984, 22.06], [5.414, 4.758, 11.581], [4.451, 1.332, 17.588], [0.734, 0.947, 18.404], [3.521, 4.489, 20.664], [1.043, 6.235, 22.424], [3.354, 5.986, 17.13], [0.996, 0.99, 20.466], [4.991, 0.984, 22.059], [3.854, 6.717, 15.256], [2.207, 2.755, 18.719], [8.774, 0.983, 20.672], [8.307, 6.069, 16.94], [3.844, 2.736, 22.475], [3.844, 6.238, 22.479], [3.749, 9.358, 15.12], [4.213, 6.089, 12.567], [1.877, 4.454, 16.759], [3.442, 4.485, 13.494], [7.45, 7.902, 12.116], [4.432, 4.36, 17.113], [7.268, 1.185, 13.577], [6.789, 7.386, 16.374], [8.814, 9.906, 12.375], [9.859, 7.218, 17.32], [1.956, 8.126, 14.507], [2.623, 6.08, 11.178], [2.64, 10.318, 11.55], [3.599, 7.936, 12.98], [7.013, 9.121, 14.066], [0.322, 1.344, 14.754]]}, "run_times": ["melt and quench of 2 cells with the learned potential PET-MAD, 64 runs (160 atoms): 1,976 to 4,891 s each on 4 vCPUs (AMD EPYC, Intel Xeon).", "r²SCAN relaxation, 128 runs (160 atoms): 357 to 4,882 s each on 16 vCPUs (AMD EPYC, Intel Xeon).", "HSE06 single point, 4 runs (160 atoms): 571 to 777 s each on 16 vCPUs (AMD EPYC)."]}